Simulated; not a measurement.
{"formula": "Ba6AuP3", "space_group": "P2_1/m", "property": "band gap", "method": {"name": "HSE06, without phonons or spin–orbit coupling, but for the values that name the coupling", "program": "dft", "known_error": "In our tests on 27 semiconductors to which it gave under 1 eV, HSE06 missed the measured gap by 0.2 eV on average."}, "notes": ["HSE06's band edges were sought on its k-mesh, at points where the ground state's bands lie at or near their edges, and where its own levels pointed to a narrower gap. So a place that symmetry doesn't fix is usually taken from those bands, and is only rough.", "The change that spin–orbit coupling makes to the gap is from HSE06 made self-consistent with it.", "In our tests on 16 gaps under 4 eV, HSE06 with the coupling was 0.2 eV narrower than measured on average, and it can be 1 eV narrower in an ionic crystal.", "Coordinates of k are in the reciprocal axes of the conventional cell."], "values": {"band_gap_eV": 0.22, "gap_type": "indirect", "valence_top_at": "near k = (0.13, 0.1, −0.2)", "conduction_bottom_at": "near k = (0.25, 0, 0.25)", "least_direct_gap_eV": 0.31, "least_direct_gap_at": "near k = (0.19, 0, 0.25)", "band_gap_with_spin_orbit_eV": 0.27, "least_direct_gap_with_spin_orbit_eV": 0.36}, "structure": {"cell": {"a": 12.753, "b": 4.726, "c": 13.513, "beta": 108.76}, "sites": [["Ba", "2e", 0.0275, 0.25, 0.391], ["Ba", "2e", 0.0961, 0.25, 0.9371], ["Ba", "2e", 0.3793, 0.25, 0.5475], ["Ba", "2e", 0.5835, 0.25, 0.9127], ["Ba", "2e", 0.6874, 0.25, 0.2439], ["Ba", "2e", 0.7604, 0.25, 0.7163], ["Au", "2e", 0.4452, 0.25, 0.3148], ["P", "2e", 0.0694, 0.25, 0.1703], ["P", "2e", 0.3375, 0.25, 0.9156], ["P", "2e", 0.8173, 0.25, 0.4918]], "relaxed_in": "r²SCAN+rVV10", "starting_structure": "a calculated one from the Alexandria database"}, "ground_state": {"method": "r²SCAN+rVV10", "program": "dft", "energy_above_hull_meV_per_atom": 71, "band_gap_eV": 0.12, "band_gap_with_spin_orbit_eV": 0.15, "magnetic_order": "none"}, "notes_on_the_results": {"notes": ["At their nearest, the two edges' k-points lie 0.25 Å⁻¹ apart.", "The coupling changes the ground state's gap by at most a third, and on average narrows its direct gaps by under a third of the least one, so the bands are taken not to be inverted by it."]}, "run_times": {"this_property": ["HSE06 single point with band energies, 9 runs (20 atoms): from 36 s (8 k-points, bands at 10 k-points) to 89 s (18 k-points, bands at 12 k-points) on 32 vCPUs (Intel Xeon), summing to 9.4 min.", "HSE06+SOC single point with band energies, 3 runs (20 atoms, 12 k-points): from 11 min (bands at 4 k-points) to 36 min (bands at 14 k-points) on 8 vCPUs (Intel Xeon), summing to 66 min.", "Together these used 14 vCPU-hours."]}}